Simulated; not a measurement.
{"formula": "Si2O3(OH)2", "space_group": "C2", "property": "effective masses", "method": {"name": "r²SCAN+rVV10 without spin–orbit coupling or phonons, as the bare bands' conductivity masses, averaged over each edge's carriers at 300 K", "program": "The DFT code and BoltzTraP2 26.3.1", "known_error": "We have no test on bands as narrow as its holes', whose masses depend strongly on the functional, and whose real carriers often hop as small polarons, while in our tests the electrons' masses of 12 semiconductors were 8% off HSE06's."}, "notes": ["The layers lie in the bc plane.", "A carrier's mass is the harmonic mean over directions.", "The distance to the next band is the least at one k-point, among the states within 0.1 eV of the edge.", "Values are capped at 50 mₑ. A heavier mass is only rough, and the interpolation's noise can make it far too light.", "Coordinates of k are in the reciprocal axes of the conventional cell.", "The remaining notes are on the crystal's structure and ground state.", "The gap in r²SCAN+rVV10 is typically 20 to 30% too narrow, by our tests."], "values": {"electron_mass_mₑ": 0.54, "electron_masses_by_direction_mₑ": {"at 3° from the normal to the bc plane": 0.53, "along b": 0.54, "at 3° from c": 0.55}, "electron_mass_within_layers_mₑ": 0.54, "electron_density_of_states_mass_mₑ": 0.53, "effective_density_of_conduction_states_at_300_K_per_cm3": 9.8e+18, "conduction_bottom_at": "Γ", "distance_to_the_next_conduction_band_eV": 2.62, "hole_mass_mₑ": 8.8, "hole_masses_by_direction_mₑ": {"along c": 4.6, "along b": 9.3, "normal to the bc plane": "over 50"}, "hole_mass_within_layers_mₑ": 6.2, "hole_density_of_states_mass_mₑ": 9.8, "effective_density_of_valence_states_at_300_K_per_cm3": 7.8e+20, "valence_top_at": "zone-boundary point k = (0.5, 0.5, 0)", "distance_to_the_next_valence_band_eV": 0.04}, "structure": {"cell": {"a": 15.924, "b": 4.911, "c": 6.016, "beta": 111.9}, "sites": [["H", "4c", 0.1573, 0, 0.4476], ["H", "4c", 0.2264, 0.2832, 0.314], ["Si", "4c", 0.0939, 0.3174, 0.9904], ["Si", "4c", 0.0941, 0.7924, 0.6921], ["O", "2a", 0, 0.4297, 0], ["O", "2b", 0, 0.6754, 0.5], ["O", "4c", 0.0694, 0.0593, 0.8115], ["O", "4c", 0.1398, 0.5582, 0.8899], ["O", "4c", 0.1616, 0.2291, 0.2561], ["O", "4c", 0.1677, 0.8584, 0.5727]], "relaxed_in": "r²SCAN+rVV10", "starting_structure": "a calculated one from the Alexandria database"}, "ground_state": {"method": "r²SCAN+rVV10", "program": "dft", "energy_above_hull_meV_per_atom": 33, "magnetic_order": "none"}, "notes_on_the_results": {"notes": ["Holes, whose edge lies at the zone-boundary point k = (0.5, 0.5, 0): 4.61 mₑ along c, 9.31 along b and 65 normal to the bc plane, with a harmonic mean of 8.84. Within the layers the mass runs from 4.61 mₑ along c to 9.31 along b, with a harmonic mean of 6.17. Their density-of-states mass, with all bands and valleys, is 9.85 mₑ. At the edge's own wavevector, the next band lies 0.26 eV lower. Among the states within 0.1 eV of the edge, that vertical distance falls to about 0.04 eV."]}, "run_times": {"this_property": ["r²SCAN+rVV10 single point with band energies, 5 runs (18 atoms, 48 k-points): from 14 s (bands at 70 k-points) to 27 s (bands at 320 k-points) on 16 vCPUs, summing to 1.7 min.", "r²SCAN+rVV10 single point with band energies (18 atoms, 48 k-points, bands at 1 k-point): 14 s on 4 vCPUs (Intel Xeon).", "BoltzTraP2, band interpolation and Boltzmann transport (18 atoms, 5 bands, 494 irreducible k-points): 8 s on 4 vCPUs (AMD EPYC).", "Together these used 29 vCPU-minutes."]}}